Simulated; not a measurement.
{"formula": "SrZrO3", "space_group": "I4/mcm", "property": "point defect", "of": {"defect": "interstitial O"}, "method": {"name": "HSE06 supercell at one k-point, with the atoms held where r²SCAN left them after a search in PBEsol, and corrected for its size", "program": "VASP 6.6.1, with our DFT code for the band gap and the permittivities, and pydefect 0.10.1 for the correction", "known_error": "This sort of defect wasn't checked systematically, but donors' levels deeper than 0.1 eV were 0.3 eV from measured ones on average, and anion vacancies' 0.5 eV."}, "notes": ["Charges from +4 to −2 were calculated, in a supercell of 60 atoms whose images lie 10.0 Å apart. There, at one mean-value k-point, away from Γ, VASP relaxed 22 defect structures with PBEsol, and then, with r²SCAN, the best at each charge that the defect held. A relaxation stops, often at its first step in the second functional, once it is predicted to gain under 4 meV more in the first or 8 meV in the second, and that gain is counted. One that runs out of steps may have up to 50 meV left. The size correction (after Kumagai and Oba) uses a static permittivity of 30 to 52 by axis.", "Only its likeliest places were calculated, so a lower one may have been missed. Only the nearest neighbours are listed, so longer bonds may be left out.", "The remaining notes are on the crystal's structure and ground state.", "A real form can lie above another if it is made at high pressure or temperature. DFT can also misrank two forms, as r²SCAN puts rutile above anatase, and hcp Co above bcc.", "The gap in r²SCAN is typically 20 to 30% too narrow, by our tests."], "caution": "Some of these results are doubtful; see the notes after them.", "values": {"host_band_gap_eV": 5.22, "stable_charges": [2, 0, -2], "further_charges_may_be_stable": true, "transition_levels": [{"charges": "+2/0", "above_valence_band_eV": 0.55, "below_conduction_band_eV": 4.67}, {"charges": "0/-2", "above_valence_band_eV": 2.5, "below_conduction_band_eV": 2.72}]}, "structure": {"cell": {"a": 5.771, "c": 8.358}, "sites": [["Sr", "4b", 0, 0.5, 0.25], ["Zr", "4c", 0, 0, 0], ["O", "4a", 0, 0, 0.25], ["O", "8h", 0.192, 0.692, 0]], "relaxed_in": "r²SCAN", "starting_structure": "a calculated one from the Materials Project"}, "ground_state": {"method": "r²SCAN", "program": "our DFT code", "energy_above_hull_meV_per_atom": 10, "magnetic_order": "none"}, "notes_on_the_results": {"notes": ["The perfect crystal gains by a distortion that a defect or a carrier set off in another calculation, so it is probably unstable at 0 K, and these numbers are for the undistorted form.", "VASP then ran HSE06 on five of the defect's structures and on the perfect cell, with the atoms held. Those are the states that were stable in r²SCAN or might become so, and the hybrid hasn't tested any other charge. The valence-band top is the perfect cell's highest level, moved by r²SCAN's step from its k-point to the true top, and the gap of 5.2 eV is HSE06's by our DFT code.", "As the Fermi level rises through the gap, the defect's charge goes from +2 to 0, then −2. (+2/0) lies 0.55 eV above the valence-band top and 4.67 eV below the conduction-band bottom. It takes more than one electron at once, but there the charge +1 lies 0.07 eV higher, so near that a negative U isn't shown. (0/−2) lies 2.50 eV above the valence-band top and 2.72 eV below the conduction-band bottom. It takes more than one electron at once (negative U), and there the charge −1 lies 0.18 eV higher.", "Counting from the valence-band top, the study from r²SCAN's energies, in the same gap, has (+2/0) at 0.50 eV; (0/−2) at 2.38 eV.", "At a charge of −2, it has 2 Zr at 2.14 Å, 2 Sr at 2.35 to 2.46 Å and 3 O at 2.37 to 2.59 Å, and one O atom has moved 1.2 Å away from it. At a charge of 0, it has 1 O at 1.49 Å, and one O atom has moved 0.7 Å away from it. At a charge of +2, it has 2 O at 1.49 Å.", "At a charge of +2, HSE06 leaves a force of 1.2 eV/Å, net of any in the perfect cell, on an atom, so that state might gain up to some tenths of an eV by relaxing.", "In the study in r²SCAN, the last hole at a charge of +2 is bound hardly more deeply, if at all, than one that traps itself in the perfect crystal, which gains 0.56 eV with its self-interaction avoided. So it may belong or pass to the host, and that charge may not be stable. HSE06 often makes so wide a gap too narrow, by a few tenths of an eV or, in the widest, by over 2 eV, so levels may lie further from one edge or both than is given, and one just inside the true gap may be missed.", "The remaining notes are on the crystal's structure and ground state.", "The crystal lies 10 meV per atom above another structure of this formula, a measured one (COD 1528398) in space group Pnma."]}, "run_times": {"this_property": ["Our DFT code, r²SCAN single point (10 atoms, 75 k-points): 4 s on 4 vCPUs (AMD EPYC).", "Our DFT code, HSE06 single point with band energies (10 atoms, 75 k-points, bands at 3 k-points): 31 s on 16 vCPUs (AMD EPYC).", "Our DFT code, r²SCAN single point with band energies (10 atoms, 5×5×5 k-mesh, bands at 4 k-points): 5 s on 4 vCPUs (AMD EPYC).", "Our DFT code, r²SCAN DFPT Γ-point phonons, permittivity and Born charges with their ground state (10 atoms, 75 k-points, further k-points of its own for the field's response): 15 s on 16 vCPUs (AMD EPYC).", "pydefect, finite-size charge corrections, 27 runs: 1 to 3 s each on 4 vCPUs (AMD EPYC), summing to 55 s.", "Its runs, timed or not, include those on the perfect crystal, and the semilocal search for the defect's structures."]}}